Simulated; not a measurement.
{"formula": "Lu5Si3", "space_group": "P6_3/mcm", "property": "relaxed structure and ground state", "method": {"name": "PBE+D3", "program": "dft", "in_general": "The crystal is relaxed with density functional theory in a plane-wave PAW code, using PBE+D3, with spin. That is PBE, a GGA functional, with the D3(BJ) correction for dispersion forces. DFT starts from a learned potential's guess (PET-MAD or PET-OMat) where that lies near the starting structure, and from the starting structure too where the guess goes far. A few collinear magnetic orders are tried wherever a moment survives, and the relaxation keeps the starting symmetry unless such an order lowers it. All this is at 0 K, for perfectly ordered crystals, without zero-point energy, spin–orbit coupling or a Hubbard U."}, "values": {"volume_Å3_per_atom": 21.65, "density_g_per_cm3": 9.19, "formation_energy_eV_per_atom": -0.745, "band_gap_eV": 0.0, "magnetic_order": "none"}, "structure": {"cell": {"a": 8.131, "c": 6.05}, "sites": [["Lu", "4d", "1/3", "2/3", 0], ["Lu", "6g", 0.2411, 0, 0.25], ["Si", "6g", 0.6045, 0, 0.25]], "relaxed_in": "PBE+D3", "starting_structure": "a measured one from the Crystallography Open Database", "before_relaxation": {"space_group": "P6_3/mcm", "cell": {"a": 8.2, "c": 6.142}, "sites": [["Lu", "4d", "1/3", "2/3", 0], ["Lu", "6g", 0.2412, 0, 0.25], ["Si", "6g", 0.6045, 0, 0.25]]}}, "measured": ["Measured at an unlisted temperature: a = 8.200 Å and c = 6.142 Å (Zeitschrift für Naturforschung B 59, 969, 2004; COD 7222809). The relaxed volume is 3.1% smaller. In the measured cell, the relaxed fractional coordinates put every atom within 0.01 Å of its measured place."], "notes_on_the_results": {"notes": ["Relaxed Lu₅Si₃: space group P6_3/mcm, 16 atoms in the primitive cell, 21.65 Å³ per atom, 9.19 g/cm³", "Neighbours: Lu1 has 6 Si at 2.92 Å and 8 Lu (2 at 3.03 and 6 at 3.50 Å). Lu2 has 5 Si (2 at 2.81, 1 at 2.95 and 2 at 3.28 Å) and 10 Lu (2 at 3.40, 4 at 3.50 and 4 at 3.60 Å). Si has 9 Lu at 2.81 to 3.28 Å. The shortest Si–Si distance is 3.47 Å.", "Formation energy: −0.745 eV per atom, from hcp Lu (space group P6_3/mmc) and Si (space group Fd-3m).", "Magnetism: no moments. No lower state came from starting with parallel spins.", "Band gap (PBE+D3): none, so it is a metal. The density of states at the Fermi level, averaged over about 0.1 eV, is 0.49 per eV per atom."]}, "run_times": {"this_calculation": ["The learned potential PET-MAD, first guess at the structure, which DFT may not use (16 atoms): 11 s on 4 vCPUs (AMD EPYC).", "PBE+D3 single point, 5 runs (16 atoms): from 18 s (150 k-points, light settings) to 32 s (150 k-points, spin-polarised, light settings) on 4 vCPUs (Intel Xeon), summing to 2.2 min.", "PBE+D3 relaxation (16 atoms, 150 k-points, 6 steps): 10 s on 16 vCPUs (AMD EPYC).", "PBE+D3 single point with band energies (16 atoms, 175 k-points, bands at 78 k-points): 9 s on 16 vCPUs (AMD EPYC).", "s-dftd3, D3 dispersion energies at several volumes (16 atoms): 2 s on 4 vCPUs (AMD EPYC).", "Together these used 15 vCPU-minutes."]}}